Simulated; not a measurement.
{"step": "RhF2* + H* → RhF* + HF*", "face": "MnP-type RhSi(011)", "about": "Part of a network of reactions for the thermal atomic layer deposition of RhSi on itself. The slab was cut from the crystal at rev-vdW-DF2's lattice (a = 5.570, b = 3.107, c = 6.393 Å), and is 7.0 Å thick, with its lowest 50% of atoms held and Si outermost. In rev-vdW-DF2 it had the lowest surface energy of 38 endings of 9 low-index faces that aren't polar, each in its smallest cell, at chemical potentials midway between those of the film's equilibria with its two neighbouring solids. In rev-vdW-DF2's tests of this slab with Cl, CO and an adatom, a finer k-mesh than the energies' moved an energy of adsorption by up to 0.02 eV (1.2%), and more held layers by 0.05 eV (3.8%), where the percentages are of those energies' mean size. The film is taken to be this form of the crystal, though it may grow in another, or be amorphous.", "method": "Plane-wave PAW DFT in our DFT code. rev-vdW-DF2 made the structures and vibrations, from starts that learned potentials proposed, and r²SCAN+rVV10, optB88-vdW and RPBE are single points on those structures. optB88-vdW is close kin to rev-vdW-DF2, so their agreement shows little, and RPBE has no dispersion, so it binds large fragments too weakly. A star marks what is adsorbed. Each fragment is alone in its cell on a clean face, where a film that grows is crowded and rough. Energies are electronic, with no zero-point energy unless they say so. The slab is Rh48Si48, with its lowest 48 atoms held, in a cell of 1.58 nm² by 22.5 Å, with a dipole correction. Its k-mesh is 2×2 shifted for structures and 2×2 shifted for energies, which are extrapolated from a Gaussian smearing of 0.2 eV. Each energy had a search for lower electronic states. rev-vdW-DF2's also tested for a magnet, and the other methods have spin only where it found one. Wavenumbers are with the slab held still, so by the reduced mass the stretch of a bond to one of its atoms is too low, by up to about half where that atom is much the lighter. Reactants and products are each at their lowest found, and apart, from runs that aren't among those timed here. Atoms count as bonded within 1.22 times the sum of their covalent radii plus 0.1 Å, and hollows of different stacking aren't told apart.", "search": "The learned potential PET-MAD began 18 scans and 40 guesses with the bonds half made, and refined the lowest, which it also tried at 24 other places. Another learned potential climbed from 32 copies of the lowest tops. DFT tried 4 of the lowest paths, and a lower one may exist. Moves between sites and conformers are taken to be faster than the step. One calculator jumped between all these structures, which is the likely cause of any warning on its trajectory's energy.", "known_errors": ["Against 15 barriers of small molecules on Ru, Rh, Ir and NiAl, derived from measurements (three are those of functionals that match molecular beams, one of them RPBE), the mean absolute error was 0.41 eV (46% of the mean size) in rev-vdW-DF2, 0.50 (55%) in r²SCAN+rVV10, 0.35 (39%) in optB88-vdW and 0.16 (18%) in RPBE. On average rev-vdW-DF2 put the 7 from the gas 0.56 eV (77%) too low, the 5 splittings on the surface 0.29 eV (31%) too low and the 3 recombinations 0.28 eV (22%) too high. In rev-vdW-DF2, 29 differences between them of over 0.2 eV (0.87 on average) were 58% off, and 86% had the right sign. So rev-vdW-DF2 missed our pass mark (0.2 eV and 25%, with differences under 50% off and 85% right in sign). RPBE met it. Trends between faces are barely tested. No measured case had a halogen, a precursor or a large ligand, or was on Mo or a silicide.", "In all 26 whole reactions that were checked against tabulated enthalpies (of metal halides, carbonyls and RuO₄), all four methods put the way from the gaseous precursor to the film too far uphill, by a mean 1.6 to 1.9 eV a molecule (47% to 57% of the mean size). Their spread doesn't show this error, and how it's shared among the steps is unknown.", "A random 162 steps were searched again on PET-MAD alone, about three times as hard and from another seed. In rev-vdW-DF2 its top was over 0.1 eV lower (about 14% of a typical barrier) in 24, and that much higher in 11. Only 10 of the lower ones were converged saddles that lead to the products, and those were at most 0.5 eV lower.", "As a test of the program alone, VASP made r²SCAN+rVV10 single points on the same structures for 1099 steps of smaller fragments without spin. Its barriers differed from our DFT code's by a mean 0.004 eV (0.6% of their mean size), and by at most 0.03."], "outcome": "The top is a saddle that was converged on DFT's forces, with a negative curvature along its mode. DFT relaxations from its two sides gave the structures before and after it. Those could stop at 0.05 eV/Å, so either may be a shelf and no true minimum. It's the highest point of a path of several stages, not all of which DFT followed.", "rates": {"about": "By transition-state theory, at kT/h over the highest in free energy of the top and the two sides, with no tunnelling, diffusion or count of equivalent paths. Where two fragments meet, a constant is per site, and is to be multiplied by both coverages. The adsorbate's atoms vibrate harmonically on a rigid slab, with imaginary modes and those under 50 cm⁻¹ raised to that, which understates the entropy of what is loosely bound.", "°C": [200, 300, 400], "backward": {"rev-vdW-DF2_zero_point_change_to_the_top_eV": -0.11, "rev-vdW-DF2_prefactor_over_the_top_at_300_°C_per_s": "1.9e+11", "log10_rate_constant_per_s": {"rev-vdW-DF2": [9.0, 9.4, 9.6], "r²SCAN+rVV10": [8.3, 8.8, 9.2], "optB88-vdW": [9.2, 9.5, 9.7], "RPBE": [6.3, 7.1, 7.7], "range": [2.9, 2.4, 2.0], "range_without_RPBE": [0.9, 0.7, 0.5]}}}, "in_rev-vdW-DF2": {"apart": {"H*": "H to 1 Si", "RhF*": "Rh to 2 Rh and 2 Si; F to 1 Si", "HF*": "no bond to the slab"}, "along_the_path": {"before": {"eV_against_the_top_on_the_structures_mesh": -0.26, "parting_Rh1–F2_Å": 1.9, "forming_F2–H4_Å": 3.96, "bonded": "Rh to 2 Rh and 2 Si; F to 1 Si; H to 1 Rh and 1 Si"}, "top": {"eV_against_the_top_on_the_structures_mesh": 0.0, "parting_Rh1–F2_Å": 2.03, "forming_F2–H4_Å": 1.47, "bonded": "Rh to 2 Rh and 2 Si; F to 1 Si; H to 1 Rh"}, "after": {"eV_against_the_top_on_the_structures_mesh": -0.45, "parting_Rh1–F2_Å": 2.42, "forming_F2–H4_Å": 0.96, "bonded": "Rh to 2 Rh and 2 Si; F to 1 Si"}}, "at_the_top": {"bonds_to_the_slab_Å": {"Rh1–Si(s)": [2.3, 2.38], "Rh1–Rh(s)": [2.5, 2.91], "F3–Si(s)": [1.65], "H4–Rh(s)": [1.71]}, "own_bonds_Å": {"Rh1–F2": 2.03}, "bader_charge_e": -1.44, "bader_charges_e": {"Rh1": -0.16, "F2": -0.62, "F3": -0.86, "H4": 0.19}, "work_function_eV": {"clean": 4.84, "with_it": 5.23}, "d_band_centre_of_the_bonded_atoms_when_clean_eV": -2.07, "largest_move_of_a_slab_atom_Å": 0.71, "wavenumbers_cm-1": "358i 82 94 117 131 164 199 333 490 582 642 1001", "structure_Å": "Rh1 0.00 0.00 1.40; F2 -1.45 1.21 2.14; F3 -0.87 -2.69 2.16; H4 -2.21 1.57 0.93; Rh(s) -0.47 0.40 -1.02; Rh(s) 1.50 -1.57 -0.53; Si(s) 1.81 0.68 0.17; Si(s) -0.59 -2.17 0.62; Rh(s) -3.08 1.37 -0.53"}}, "notes": ["RhF2* has no energy, as it relaxed to Rh* + 2 F*."], "doubts": ["Some of these results are doubtful; see the notes after them."], "notes_on_the_results": {"doubts": ["RhF* is 0.32 eV higher in rev-vdW-DF2 in the lowest pose found with no bond past the usual limit."]}, "run_times": ["a search for a fragment's poses with the learned potential PET-MAD (99 atoms): 373 s on 16 vCPUs (AMD EPYC).", "a search for a step's saddles with the learned potential PET-MAD (100 atoms): 1,276 s on 16 vCPUs (AMD EPYC).", "rev-vdW-DF2 search for a saddle and its ends in our DFT code, with the learned potential PET-MAD choosing the steps, 4 runs (100 atoms): 253 to 2,370 s each on 16 vCPUs (AMD EPYC, Intel Xeon).", "rev-vdW-DF2 relaxation of a slab in our DFT code (96 atoms): 34 s on 16 vCPUs (AMD EPYC).", "rev-vdW-DF2 single point on a slab in our DFT code, with a search for lower electronic states, 3 runs (96 to 100 atoms): 20 to 224 s each on 16 vCPUs (AMD EPYC).", "r²SCAN+rVV10 single point on a slab in our DFT code, with a search for lower electronic states, 2 runs (96 to 100 atoms): 98 to 291 s each on 16 vCPUs (AMD EPYC, Intel Xeon).", "optB88-vdW single point on a slab in our DFT code, with a search for lower electronic states, 2 runs (96 to 100 atoms): 34 to 141 s each on 16 vCPUs (AMD EPYC, Intel Xeon).", "RPBE single point on a slab in our DFT code, with a search for lower electronic states, 2 runs (96 to 100 atoms): 19 to 26 s each on 16 vCPUs (AMD EPYC).", "searches for saddles and their ends with a learned potential, and not DFT (100 atoms): 34 s on one shared H100.", "rev-vdW-DF2 force constants of an adsorbate by finite differences in our DFT code (100 atoms): 496 s on 16 vCPUs (AMD EPYC)."]}